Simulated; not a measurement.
{"formula": "CeCdSn2", "space_group": "P4/mmm", "property": "orbital make-up of the electronic states", "method": {"name": "r²SCAN, with Löwdin's projections of the states", "program": "our DFT code", "known_error": "In our tests on 61 crystals, our DFT code and VASP agreed within 0.05 eV on a centre and 1 point on a share nine times in ten, but another choice of orbitals often changes a share by 10 to 60% of itself, and typically moves a centre by 0.1 eV, or by 0.3 for an early metal's d and 0.7 for a metal's p."}, "notes": ["Our DFT code projects the states on free atoms' orbitals, made orthogonal by Löwdin's method, and our own script averages over energy, so counts and shares are approximate.", "A shell's centre is the mean energy of the middle 80% of its filled states, over all its element's atoms, and its marks are the means around their 10% and 90% points. Its count includes its share of the bonds, so a formally empty shell has one too.", "In our tests against measurement (in arXiv:1505.05245 and arXiv:2007.11150), r²SCAN put the d states of Zn and Cd 1.6 to 3.2 eV too high.", "Energies are from the Fermi level, and states are counted down to −12 eV, or −17 for Ce 5d, Cd 4d, Sn 5s and Sn 5p. A shell may have gaps between its marks, so its centre is a mean and needn't be a level. Weight in a distant band can pull a mark far out, and the centre too.", "Densities of states are of both spins, and are converged to about 5%, except beside narrow peaks and in dips. Those at the Fermi level are averaged over about 0.1 eV, so beside a steep edge they take in its tail.", "The rest of the states lies in shells that aren't named, such as most elements' outer s, or in no orbital, as between the atoms. Most metals' empty p shells aren't projected on, so their neighbours' counts and shares take in part of that weight.", "The d shell of Ce is wide enough to take in part of the neighbours' states, so its weight in the filled states and at the Fermi level can be too high.", "These states are calculated without spin–orbit coupling, which would split Ce 4f and Sn 5p.", "The remaining notes are on the crystal's structure and ground state.", "r²SCAN leaves the 4f electron of trivalent Ce at the Fermi level, which can make an insulator a metal. A partly filled 4f shell has several states in r²SCAN, and a calculation can end in one that is up to 0.1 eV per atom above the lowest.", "r²SCAN can give a metal moments that are too large, or that the real one lacks, and can choose the wrong order."], "caution": "The crystal's structure or ground state is in some doubt; see the notes after the results.", "values": {"filled_shells": {"Ce 5d": {"electrons_per_atom": 2.7, "centre_eV": -2.5, "lower_mark_eV": -7.1, "upper_mark_eV": -0.5}, "Ce 4f": {"electrons_per_atom": 1.1, "centre_eV": -0.51, "lower_mark_eV": -1.4, "upper_mark_eV": -0.1}, "Cd 4d": {"electrons_per_atom": 9.9, "centre_eV": -9.22, "lower_mark_eV": -9.4, "upper_mark_eV": -9.0}, "Sn 5s": {"electrons_per_atom": 1.5, "centre_eV": -7.19, "lower_mark_eV": -9.3, "upper_mark_eV": -3.5}, "Sn 5p": {"electrons_per_atom": 2.7, "centre_eV": -2.51, "lower_mark_eV": -6.2, "upper_mark_eV": -0.7}}, "states_at_the_fermi_level_per_eV_per_atom": 0.65, "mean_states_per_eV_per_atom_in_ranges_from_the_fermi_level": {"−1.5 to 0 eV": 0.61, "−0.3 to 0 eV": 0.65, "0 to 0.3 eV": 0.77, "0 to 1.5 eV": 2.08}, "shares_at_the_fermi_level_percent": {"Ce 4f": 40, "Sn 5p": 26, "Ce 5d": 20, "Sn 5s": 4, "the rest": 10}, "states_at_the_fermi_level_per_eV_per_atom_of_its_element": {"Ce 5d": 0.51, "Ce 4f": 1.05, "Cd 4d": 0.008, "Sn 5s": 0.048, "Sn 5p": 0.34}}, "structure": {"cell": {"a": 4.804, "c": 4.475}, "sites": [["Ce", "1a", 0, 0, 0], ["Cd", "1c", 0.5, 0.5, 0], ["Sn", "2e", 0, 0.5, 0.5]], "relaxed_in": "r²SCAN", "starting_structure": "a calculated one from the Open Quantum Materials Database"}, "ground_state": {"method": "r²SCAN", "program": "our DFT code", "energy_above_hull_meV_per_atom": 0, "magnetic_order": "antiferromagnetic", "kind_of_order_is_decided_in_this_method": false}, "notes_on_the_results": {"notes": ["Within 1.5 eV of the Fermi level the density of states, per eV and atom and averaged over about 0.1 eV, is highest (4.83) at +1.40 eV. Within 1.5 eV of the Fermi level it is lowest (0.49) at −1.15 eV.", "The remaining notes are on the crystal's structure and ground state.", "The magnetic order is undecided, since the lowest states are too close to rank with confidence."]}, "run_times": {"this_property": ["Our DFT code, r²SCAN single point with density of states (8 atoms, 256 k-points, 1,470-point k-mesh for the density of states, spin-polarised): 60 s on 16 vCPUs (Intel Xeon)."]}}